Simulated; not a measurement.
{"formula": "SrTi2Ir2", "space_group": "I4/mmm", "property": "Mössbauer parameters", "of": {"nucleus": "193Ir"}, "method": {"name": "r²SCAN", "program": "dft", "known_error": "These runs use's own PAW data, which differ from the ground state's."}, "notes": ["Spin–orbit coupling is left out, which can move the gradients at and beside Ir. In our tests it moved some heavy elements' by next to nothing, and Bi's in Bi₂Se₃ by over half."], "values": {"sites": {"Ir": {"isomer_shift_mm_per_s": 2.91, "quadrupole_splitting_mm_per_s": -5.32, "Vzz_1e21_V_per_m2": -34.5, "asymmetry": 0, "Vzz_axis": "along c (towards a neighbouring Ir)"}}}, "structure": {"cell": {"a": 4.284, "c": 10.995}, "sites": [["Sr", "2a", 0, 0, 0], ["Ti", "4d", 0, 0.5, 0.25], ["Ir", "4e", 0, 0, 0.377]], "relaxed_in": "r²SCAN", "starting_structure": "a calculated one from the Alexandria database"}, "ground_state": {"method": "r²SCAN", "program": "dft", "energy_above_hull_meV_per_atom": null, "magnetic_order": "none"}, "notes_on_the_results": {"notes": ["The parameters are for atoms at rest. Velocities are for the γ ray of 73 keV. The splitting has the sign of eQVzz, for the ground level's tabulated quadrupole moment Q of +751 mb (Stone, IAEA, INDC(NDS)-0833, 2021).", "By Löwdin's projections in the DFT code, Ir's d orbitals hold 8.06 electrons, and dxy + dx²−y² − (dxz + dyz)/2 − dz² is +0.05, with z along the axis of Vzz. These counts move charge from anions to cations, so they compare only between sites with like neighbours, and to about 0.03 electron. A positive imbalance makes Vzz more positive, but uneven p orbitals, which aren't counted, often outweigh it.", "The isomer shift is against Ir metal, from the density at the nucleus by a straight line that is fitted to the measured shifts of 7 sites. So few sites make the known error itself unsure, and five of them are complex ions, which we calculated in salts of our own choice.", "The remaining notes are on the crystal's structure and ground state.", "We don't give the energy above the hull, which is in doubt."]}, "run_times": {"this_property": ["r²SCAN single point with electric field gradients (5 atoms, 4,000 k-points): 19 s on 4 vCPUs (Intel Xeon).", "r²SCAN single point with electric field gradients on a coarser k-mesh as a check (5 atoms, 1,944 k-points): 25 s on 4 vCPUs (Intel Xeon).", "r²SCAN single point (5 atoms, 864 k-points): 12 s on 4 vCPUs (AMD EPYC).", "Together these used 3.7 vCPU-minutes."]}}